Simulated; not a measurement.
{"formula": "CsMnFeCl6", "space_group": "P312", "property": "band gap", "method": {"name": "HSE06, without phonons or spin–orbit coupling", "program": "dft", "known_error": "In our tests on 44 magnetic insulators of 3d metals, HSE06 missed the measured gap, mostly an edge of absorption, by 0.7 eV on average, and was usually too wide."}, "notes": ["The remaining notes are on the crystal's structure and ground state.", "r²SCAN+U+rVV10 can choose the wrong magnetic order, or give one to a crystal that really has none."], "structure": {"cell": {"a": 6.401, "c": 7.726}, "sites": [["Cs", "1a", 0, 0, 0], ["Mn", "1d", "1/3", "2/3", 0.5], ["Fe", "1f", "2/3", "1/3", 0.5], ["Cl", "6l", 0.3767, 0.015, 0.3196]], "relaxed_in": "r²SCAN+U+rVV10 (U = 1.7 eV on Mn and 2.5 eV on Fe)", "starting_structure": "a calculated one from the Alexandria database"}, "values": {"band_gap_eV": 2.34, "gap_type": "direct", "valence_top_at": "Γ", "conduction_bottom_at": "Γ", "least_direct_gap_eV": 2.34, "sizes_of_the_largest_moments_within_atomic_spheres_μB": {"Mn": 4.48, "Fe": 4.12}}, "ground_state": {"method": "r²SCAN+U+rVV10", "program": "dft", "energy_above_hull_meV_per_atom": 43, "band_gap_eV": 1.63, "magnetic_order": "ferrimagnetic"}, "notes_on_the_results": {"notes": ["Both edges belong to the spin of the positive moments.", "The remaining notes are on the crystal's structure and ground state.", "The crystal's relaxation began in space group C2 with 9 atoms in the primitive cell, and ended within 0.03 Å of the higher symmetry of space group P312."]}, "run_times": {"this_property": ["HSE06 single point with band energies (9 atoms, 24 k-points, bands at 3 k-points, spin-polarised): 63 s on 16 vCPUs (Intel Xeon)."]}}